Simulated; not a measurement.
{"formula": "MnCl2", "space_group": "R-3m", "property": "relaxed structure and ground state", "method": {"name": "r²SCAN", "program": "dft", "in_general": "The crystal is relaxed with density functional theory in a plane-wave PAW code, using r²SCAN, a meta-GGA functional, with spin. DFT starts from a learned potential's guess (PET-MAD or PET-OMat) where that lies near the starting structure, and from the starting structure too where the guess goes far. A few collinear magnetic orders are tried wherever a moment survives, and the relaxation keeps the starting symmetry unless such an order lowers it. All this is at 0 K, for perfectly ordered crystals, without zero-point energy, spin–orbit coupling, a Hubbard U or long-range dispersion forces."}, "caution": "Some of these results are doubtful; see the notes after them.", "structure": {"cell": {"a": 3.685, "c": 18.222}, "sites": [["Mn", "3a", 0, 0, 0], ["Cl", "6c", 0, 0, 0.2573]], "relaxed_in": "r²SCAN", "starting_structure": "a calculated one from the Alexandria database", "before_relaxation": {"space_group": "R-3m", "cell": {"a": 3.71, "c": 19.604}, "sites": [["Mn", "3a", 0, 0, 0], ["Cl", "6c", 0, 0, 0.263]]}}, "values": {"volume_Å3_per_atom": 23.81, "density_g_per_cm3": 2.93, "formation_energy_eV_per_atom": -1.618, "cohesive_energy_eV_per_atom": 3.56, "band_gap_eV": 3.34, "least_direct_gap_eV": 3.34, "magnetic_order": "antiferromagnetic", "net_spin_moment_μB_per_formula_unit": 0.0, "largest_atomic_spin_moment_μB": 4.45}, "notes_on_the_results": {"notes": ["Relaxed MnCl₂: space group R-3m, 3 atoms in the primitive cell, 23.81 Å³ per atom, 2.93 g/cm³", "Neighbours: Mn has 6 Cl at 2.54 Å [MnCl₆ octahedron, angles 87 to 93°]. Cl has 3 Mn at 2.54 Å. The shortest Mn–Mn distance is 3.68 Å.", "The strongest bonds, judged by their lengths, form layers, and the shortest contact between those is Cl–Cl at 3.93 Å.", "Formation energy: −1.618 eV per atom, from antiferromagnetic δ-Mn (space group Im-3m, lower in r²SCAN than its usual form) and Cl₂ molecules.", "Cohesive energy: 3.56 eV per atom, from free atoms. The elements' own are Mn 3.23, Cl 1.30. The calculated values leave out spin–orbit coupling, which lowers the cohesive energy of this crystal by 0.02 eV per atom, to 3.54. That estimate has only the changes in the elements' own cohesive energies.", "Magnetism: antiferromagnetic, with no net moment. Spins are opposed in 2/3 of the Mn–Mn pairs at 3.68 Å. The spins form (110) layers 1.8 Å apart, two up and two down. The moments within atomic spheres, whose radii are about 0.4 of each atom's shortest bond and so grow with it, are Mn ±4.45, Cl ±0.03 μB.", "This is the lowest state found from 11 collinear starts. On the structure relaxed from parallel spins, rougher runs with fewer k-points give the states these energies in meV per Mn, by the share of Mn–Mn pairs that are opposed: this order (2/3 at 3.69 Å, 1/3 at 6.40 Å and 1/3 at 6.44 Å), −2.2; 2/3 at 3.69 Å, 1/3 at 6.40 Å and 2/3 at 6.44 Å, −1.9; 1/3 at 3.69 Å, 2/3 at 6.40 Å and 1/6 at 6.44 Å, −1.7; 2/3 at 3.69 Å, 2/3 at 6.40 Å and 1/3 at 6.44 Å, −1.2; parallel, 0. With each relaxed and with the full k-points, this state lies 2.5 meV per Mn below parallel spins. The list leaves out further states, from −0.9 up.", "This order shifts atoms by up to 0.01 Å, which is averaged out in the structure above.", "Band gap (r²SCAN): 3.34 eV, direct. That is in the zone of the magnetic cell, which is 4 times as large as the crystal's primitive cell and folds its bands."]}, "run_times": {"this_calculation": ["The learned potential PET-OMat, first guess at the structure, which DFT may not use (3 atoms): 12 s on 4 vCPUs (AMD EPYC).", "r²SCAN single point, 15 runs (spin-polarised): from 3 s (3 atoms, 108 k-points, light settings) to 16 s (12 atoms, 64 k-points, light settings) on 4 vCPUs, summing to 2.1 min.", "r²SCAN relaxation, 6 runs (spin-polarised): from 11 s (3 atoms, 108 k-points, 2 steps) to 1.9 min (6 atoms, 72 k-points, 12 steps) on 4 vCPUs (Intel Xeon), summing to 3.7 min.", "r²SCAN relaxation, 2 runs (spin-polarised): 27 s (6 atoms, 256 k-points, 7 steps) and 82 s (12 atoms, 128 k-points, 5 steps) on 16 vCPUs.", "r²SCAN single point with band energies, 3 runs (12 atoms, 128 k-points, spin-polarised): from 12 s (bands at 10 k-points) to 17 s (bands at 85 k-points) on 16 vCPUs, summing to 44 s.", "Together these used 65 vCPU-minutes."]}}